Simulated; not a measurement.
{"formula": "V", "space_group": "Im-3m", "property": "the elastic constants, and the bulk, shear and Young's moduli", "method": {"name": "small strains, starting from the crystal as relaxed in BLYP", "program": "our DFT code", "run_in": "BLYP", "as_run": ["Our DFT code strained the relaxed crystal, in BLYP."], "in_general": "The cell is strained slightly along each independent direction, its atoms are relaxed, and the elastic constants are read from the stresses, in the ground state's own method and magnetic order. The moduli are Hill's means for a dense polycrystal at 0 K. They say how a perfect crystal gives at first, and nothing of when it yields or breaks. Our DFT code, VASP or ABINIT gives the forces and stresses, and our own scripts fit the constants to them. Outside our DFT code they also relax the atoms, and they correct VASP's stress for its cutoff."}, "notes": ["Our DFT code strained the relaxed crystal, in BLYP."], "caution": "Some of these results are doubtful; see the notes after them.", "structure": {"cell": {"a": 3.025}, "sites": [["V", "2a", 0, 0, 0]], "relaxed_in": "BLYP", "starting_structure": "a measured one from the Crystallography Open Database"}, "values": {"bulk_modulus_in_GPa": 170, "shear_modulus_in_GPa": 14, "Young's_modulus_in_GPa": 41}, "notes_on_the_results": {"notes": ["Elastic constants in GPa (atoms relaxed under strains of about 2%): C₁₁ = 244, C₁₂ = 133, C₄₄ = 2.9.", "A polycrystal, by Hill's mean: bulk modulus 170 GPa, shear modulus 14.2 GPa, Young's modulus 41.4 GPa, Poisson's ratio 0.46. The crystal is so anisotropic that the mean is only a rough guide, since Reuss's and Voigt's bounds put the shear modulus between 4.6 and 23.8 GPa."]}, "run_times": {"this_calculation": ["Our DFT code, BLYP relaxation in a fixed cell for the elastic constants, 2 runs (1 atom, 31×31×31 k-mesh, 1 step): 6 to 7 s each on 4 vCPUs (AMD EPYC)."]}}